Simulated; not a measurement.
{"formula": "SnGe2S6", "space_group": "C2/c", "property": "spin–orbit splittings at the band edges", "method": {"name": "r²SCAN with spin–orbit coupling", "program": "dft", "known_error": "In our tests on 11 semiconductors with no atom heavier than tellurium, r²SCAN's split-off energies were typically 5% under the measured ones (in Carrier and Wei, arXiv:cond-mat/0403409), while its gaps are usually too narrow, and its spin splittings have had only one test against measurement (Sakano et al., arXiv:1205.3005)."}, "notes": ["The bands, and so the gap, were made self-consistent with spin–orbit coupling, with no atom moved.", "The crystal has an inversion, which with time reversal keeps every level twofold, so no band's spins are split.", "Coordinates of k are in the reciprocal axes of the conventional cell.", "The remaining notes are on the crystal's structure and ground state.", "The gap in r²SCAN+rVV10 is typically 20 to 30% too narrow, by our tests."], "values": {"r²SCAN_gap_without_the_coupling_eV": 2.15, "r²SCAN_gap_with_the_coupling_eV": 2.15, "valence_top_at": "near k = (0.61, 0, −0.3)", "conduction_bottom_at": "Γ", "valence_spin_splitting_meV": 0, "valence_spin_splitting_coefficient_α_eV_Å": 0, "conduction_spin_splitting_meV": 0, "conduction_spin_splitting_coefficient_α_eV_Å": 0}, "structure": {"cell": {"a": 12.856, "b": 12.765, "c": 5.925, "beta": 115.66}, "sites": [["Sn", "4e", 0, 0.1976, 0.25], ["Ge", "8f", 0.2077, 0.4192, 0.3246], ["S", "8f", 0.1086, 0.0833, 0.6035], ["S", "8f", 0.1258, 0.2783, 0.0956], ["S", "8f", 0.1459, 0.4288, 0.6191]], "relaxed_in": "r²SCAN+rVV10", "starting_structure": "a calculated one from the Alexandria database"}, "ground_state": {"method": "r²SCAN+rVV10", "program": "dft", "energy_above_hull_meV_per_atom": 66, "magnetic_order": "none"}, "notes_on_the_results": {"notes": ["Without the coupling, neither edge is a threefold level that lies clear of the other bands, so no split-off energy is given."]}, "run_times": {"this_property": ["r²SCAN single point (18 atoms, 24 k-points): 16 s on 4 vCPUs (AMD EPYC).", "r²SCAN single point (18 atoms, 90 k-points): 8 s on 16 vCPUs (AMD EPYC).", "r²SCAN single point with band energies, 2 runs (18 atoms, 24 k-points): 9 s (bands at 31 k-points) and 14 s (bands at 65 k-points) on 16 vCPUs (AMD EPYC).", "r²SCAN single point with band energies (18 atoms, 24 k-points, bands at 17 k-points): 16 s on 4 vCPUs (AMD EPYC).", "r²SCAN+SOC single point with band energies (18 atoms, 24 k-points, with a search for the band edges over many further k-points): 19 s on 16 vCPUs (AMD EPYC).", "Together these used 15 vCPU-minutes."]}}